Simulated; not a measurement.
{"film": "amorphous In–W–Zn oxide (In:W:Zn = 3:1:2)", "defect": "an oxygen vacancy", "series": "Oxygen vacancies in amorphous In–W–Zn oxide (In:W:Zn = 3:1:2), from site to site", "method": "Plane-wave PAW DFT in our DFT code, at the one k-point (¼, ¼, ¼) and at the film's own fixed lattice. r²SCAN found the structures, with the middle of a smooth cutoff at 330 eV in the searches and then at 540 eV. HSE06, DD-PBE0 and HISS are single points at those structures, at 510 eV. DD-PBE0 has 1/ε∞ = 0.254 of exact exchange, by the film's calculated ε∞, and HISS is a double range-separated hybrid. An even number of electrons was relaxed without spin, and then tested for a lower magnetic state in r²SCAN, but in the hybrids' single points only at saddles with a narrow gap, and where W has about a fifth or more of r²SCAN's highest filled level. \"HSE06, relaxed\" is no single point, but has each structure converged again in HSE06. At each charge DFT relaxed starting structures about the site, and for a full shell that stayed there a learned potential proposed more. The lowest form at the site was taken, which needn't be the lowest in the cell. Where hops were searched, it then settled, step by step, into any lower minimum that it reaches with its electrons kept, either over less than 0.2 eV or, if that minimum is no hop away, by a way no higher than its lowest hop. Values are for the settled form unless they say otherwise. No search was made for single electrons on one or two W ions, which r²SCAN may not hold. A vacancy lies at that O site of the perfect film which is left over when all O are matched to those by the least movement, so it can move while trapped electrons stay on some of the same metals. An ionised one often settles at another site, and its main level then includes that move. Annealing, which wasn't done, would let an ionised one find lower sites and the glass close up further about it, and so raise its levels. Where no other start held two electrons, some moved metals or an O by 1 to 3 Å to make room for them, and how fast such a form arises is unknown. A formation energy has the Fermi level at the conduction edge, counts O from ½O₂ and H from ½H₂ at rest, and has Kumagai and Oba's correction for a charge's images. A level (q/q′) is the Fermi level at which those charges tie. Levels are counted from the same method's conduction edge in the perfect cell, with its atoms at rest, so a negative one is in the gap and a positive one in the band. That edge is at Γ, from a 2×2×2 mesh. Electrons that spread over more than a quarter of the atoms are the band's, and give no value. Atoms' shares and charges, lengths and harmonic wavenumbers are r²SCAN's. A free energy adds the ideal gas and three modes for each atom that comes or goes, and no other change in the film's vibrations or edges. To see whether the glass itself had relaxed, each full shell's form was undone, with any missing O put back in the best of up to 25 holes. A form one hop away wasn't, and may include such a gain. It's the end of one of the lowest few hops, and others may end lower. A metal counts as bonded to O and to H within 2.65 and 2.45 Å for In, 2.55 and 2.25 Å for W and 2.5 and 2.25 Å for Zn. A bond to O is broken or made if it passes that by 0.15 Å on both sides. Coordinates are in Å from the O, the vacant site, the H or the middle of two H.", "film's_making": "The film is modelled by 6 cubic and periodic cells of 155 atoms, with no surface and no hydrogen of their own. They're fully oxidised (In at +3, W at +6, Zn at +2), so no cation dopes them, and they have no carriers. A learned potential cooled each from a melt, at 30 K/ps from 1,900 to 700 K, at no pressure. Its cations began mixed at random, and cells so small can't show whether they would separate. r²SCAN relaxed the cells to zero pressure, though a cube keeps a shear stress, mostly of 1 to 2 GPa, and aged them: it put a vacancy (neutral, and +2) or a proton at each O, or a hydride beside each metal atom, relaxed, undid that and relaxed again, and kept forms that were over 0.04 eV lower with no O–O or metal–metal bond. A wider search can still find lower ones. A sputtered or ALD film isn't made so, and its structure may differ.", "known_errors": "A random sample of defects was repeated, across some tens of amorphous oxides of In or Sn with various other cations. At the same structures, 34 r²SCAN levels differed in VASP by 0.03 eV, and 70 formation energies by 0.05 (root mean squares; 2 and 4% of the gap). From each method's conduction edge, 136 levels lay on average 0.53 eV higher in r²SCAN than in the RPA with G₀W₀'s edge, and 0.38 higher in HSE06 (20 and 14% of G₀W₀'s gap). DD-PBE0's and HISS's differed from the RPA's by 2 and 4% of it (root mean squares), though their gaps are 19 and 23% wider. None of those was a one-electron level, or that of a hydroxyl's own search. The following tests are of the same methods in amorphous In–Ga–Zn oxides, and not in this film. At 34 sites r²SCAN's search was repeated with twice the effort and another seed. Of their 60 forms, 49 kept their energy within 0.05 eV. Seven came out lower, by up to 0.4 eV (about 30% of r²SCAN's gap), and four higher, by up to 0.75. Forms in five compositions were relaxed again in cells eight times as large, in r²SCAN at the lower cutoff and with no new search. Some bare vacancies then gave their electrons to the band, and fell by 0.4 to 1.5 eV (30% of r²SCAN's gap or more), so the small cell can hold forms that a film wouldn't. They were all three neutral ones whose filled level lay within 0.3 eV of the conduction edge, three of 13 from there to 0.7, and seven of nine at +1 within 0.6, but none of 13 deeper forms. With electrons kept at the defect, 39 levels moved by 0.05 eV (root mean square; 4% of that gap), and 81 formation energies by 0.06, but 20 others, in which more than five atoms move over 0.5 Å, by 0.18 (15%). Where the ionised vacancy barely stays at its site, how far it settles depends on the search. ", "lab_check": "Nothing that this method gives for defects in this film has been checked against measurements. Against six measured amorphous oxides with Sn or Mg, HSE06's gaps were on average 31% too narrow, and HISS's and DD-PBE0's 12 and 15% off (root mean squares). What follows is of the same method in oxides of In, Ga and Zn alone. We found no measured thermodynamic level or formation energy of this defect in an amorphous film, so those and their trends with composition are unchecked. In crystalline ZnO, each method makes the vacancy deep, with no stable +1 charge, as is observed. Its filled level's depth there was 32% (1.0 eV) less than its absorption peak's energy in HSE06, which misses our bar of 0.8 eV, and 9 to 11% less in DD-PBE0 and HISS. With no bar set, 53 neutral vacancies' filled levels in amorphous InGaZnO₄ were compared with the mean optical depths of states in two sorts of transistor, which were put down to vacancies only by comparison with DFT. On average HSE06's were 17 and 31% too shallow, DD-PBE0's 36 and 13% too deep, and HISS's within 15%. HSE06's gap of amorphous InGaZnO₄ is 21% under measured ones, and DD-PBE0's and HISS's are 8 to 9% over.", "cell": {"atoms": "In30 W10 Zn20 O95", "side_Å": 12.83, "film's_density_g/cm³": 6.67}, "site": "cell 1, site 108 (In2Zn2), an O that was chosen at random, apart from its cell's others", "that_O_in_the_perfect_film": {"its_metals_(and_how_many_O_each_has)": "Zn at 1.94 Å (4 O), Zn at 1.99 Å (4 O), In at 2.16 Å (6 O), In at 2.48 Å (6 O)", "Bader_charge_e": -1.28, "electron's_potential_energy_over_the_mean_at_O_eV": 0.76, "atoms_within_3.5_Å_xyz": "O 0.00 0.00 0.00; Zn 1.51 0.56 -1.08; Zn 1.27 -0.85 1.28; In -1.84 -1.08 -0.31; In 0.22 2.12 1.27; O 0.55 0.56 2.59; O 1.88 2.22 -0.01; O 2.82 -0.76 -0.06; O -0.49 1.17 -2.68; O -1.52 2.56 0.20; O -0.87 -2.98 -0.46; O 0.76 -1.49 -2.73; O -2.08 -1.70 1.79; O -1.89 -1.01 -2.52; O 0.55 -2.12 2.55; Zn -2.03 2.12 -1.65; O -3.37 0.39 0.38"}, "cell's_gap_eV": {"r²SCAN": 1.93, "HSE06": 3.01, "DD-PBE0": 3.77, "HISS": 3.9, "HSE06, relaxed": 3.03}, "calculated_static_permittivity_in_the_correction": 18.7, "charges": [{"charge": "+2", "starting_structures": "29", "film's_change": {"furthest_move": "Zn by 1.16 Å", "move_over_0.5_Å": "2 Zn and 1 In", "bonds_broken": "1 Zn–O", "bonds_made": "2 In–O and 2 Zn–O"}, "atoms_within_3.5_Å_xyz": "O 0.45 0.71 2.42; Zn 1.89 -0.49 1.72; In -2.34 -1.61 -0.27; O -0.49 1.10 -2.60; O 1.83 2.25 0.15; O -1.54 2.46 0.21; Zn 2.61 0.91 -0.94; In 0.19 2.53 1.44; O 2.86 -0.75 0.02; O -0.81 -2.99 -0.37; O 0.74 -1.53 -2.69; O -1.90 -1.05 -2.37; O 0.75 -1.91 2.55; Zn -2.03 2.03 -1.67; O -2.12 -1.89 1.89; O -3.44 0.16 0.38", "formation_energy_eV": {"r²SCAN": 3.19, "HSE06": 3.35, "DD-PBE0": 4.05, "HISS": 4.2, "HSE06, relaxed": 3.4}, "of_which_the_images'_correction_in_r²SCAN_eV": 0.3}, {"charge": "+1", "starting_structures": "6, of which 5 gave electrons to the conduction band", "trapped_electrons": {"of_the_highest_filled_level": "In with 3 O has 36% (and gains 0.58 e), In with 5 O has 5% (and gains 0.10 e)", "closest_of_those_metals": "In–In at 3.61 Å, against 4.13 in the perfect film"}, "film's_change": {"furthest_move": "Zn by 1.35 Å", "move_over_0.5_Å": "2 Zn, 2 In and 1 O", "bonds_broken": "3 In–O and 2 Zn–O", "bonds_made": "2 Zn–O"}, "trapped_electrons'_Kohn–Sham_level_eV": {"r²SCAN": -1.34, "HSE06": -1.91, "DD-PBE0": -2.63, "HISS": -2.45, "HSE06, relaxed": -1.84}, "formation_energy_eV": {"r²SCAN": 4.34, "HSE06": 4.33, "DD-PBE0": 4.69, "HISS": 4.9, "HSE06, relaxed": 4.34}, "of_which_the_images'_correction_in_r²SCAN_eV": 0.1}, {"charge": "0", "starting_structures": "35, of which 7 gave electrons to the conduction band", "trapped_electrons": {"of_the_highest_filled_level": "In with 3 O has 28% (and gains 0.86 e), In with 5 O has 11% (and gains 0.31 e)", "closest_of_those_metals": "In–In at 2.98 Å, against 4.13 in the perfect film"}, "film's_change": {"furthest_move": "In by 1.49 Å", "move_over_0.5_Å": "1 In, 2 Zn and 2 O", "bonds_broken": "3 In–O and 2 Zn–O", "bonds_made": "2 Zn–O"}, "atoms_within_3.5_Å_xyz": "In -0.08 1.00 0.32; In -2.01 -1.17 -0.30; O 0.46 0.76 2.41; Zn 1.96 -0.53 1.75; O 1.75 2.19 0.14; O -0.57 1.17 -2.63; O -1.59 2.50 0.14; O 2.91 -0.77 -0.01; Zn 2.74 0.94 -0.93; O -0.89 -2.97 -0.45; O 0.71 -1.48 -2.75; O 0.78 -1.91 2.52; O -2.10 -1.78 1.88; O -1.97 -1.02 -2.58", "trapped_electrons'_Kohn–Sham_level_eV": {"r²SCAN": -1.29, "HSE06": -1.88, "DD-PBE0": -2.59, "HISS": -2.37, "HSE06, relaxed": -1.9}, "formation_energy_eV": {"r²SCAN": 3.45, "HSE06": 3.2, "DD-PBE0": 3.21, "HISS": 3.48, "HSE06, relaxed": 3.2}}], "level_(+2/0)_from_the_conduction_edge_eV": {"r²SCAN": 0.13, "HSE06": -0.08, "DD-PBE0": -0.42, "HISS": -0.36, "HSE06, relaxed": -0.1}, "stable_charge_at_the_conduction_edge,_before_any_hop": {"r²SCAN": "+2", "HSE06": "0", "DD-PBE0": "0", "HISS": "0", "HSE06, relaxed": "0"}, "those_methods_agree_on_it": false, "levels_with_every_charge_at_the_chosen_site_eV": {"(+2/+1)": {"r²SCAN": 1.15, "HSE06": 0.97, "DD-PBE0": 0.64, "HISS": 0.7, "HSE06, relaxed": 0.94}, "(+1/0)": {"r²SCAN": -0.89, "HSE06": -1.13, "DD-PBE0": -1.48, "HISS": -1.42, "HSE06, relaxed": -1.15}}, "correlation_energy_U_there,_the_second_electron's_level_less_the_first's_eV": {"r²SCAN": -2.04, "HSE06": -2.1, "DD-PBE0": -2.11, "HISS": -2.12, "HSE06, relaxed": -2.09}, "note_on_the_runs": "A run of rough relaxations has up to four, with the time of all and the steps of the longest.", "run_times": ["rough r²SCAN relaxations of a search, in our DFT code, 32 runs (154 to 155 atoms): 107 to 3,193 s each on 4 vCPUs (AMD EPYC, Intel Xeon).", "relaxations with a learned potential, and not DFT, 2 runs (154 atoms): 6 to 8 s each on one shared H100.", "r²SCAN relaxation and single point, in our DFT code, 4 runs (154 to 155 atoms): 436 to 1,491 s each on 8 vCPUs (AMD EPYC, Intel Xeon).", "single points in HSE06, DD-PBE0, HISS, with the search for lower states, in our DFT code, 3 runs (154 atoms): 1,045 to 6,521 s each on 16 vCPUs (AMD EPYC, Intel Xeon).", "HSE06 relaxation and single point, in our DFT code, 3 runs (154 atoms): 562 to 1,868 s each on 16 vCPUs (AMD EPYC, Intel Xeon).", "the molecule O₂ in each method, in our DFT code (2 atoms): 59 s on one H200.", "r²SCAN force constants by finite differences, in our DFT code (155 atoms): 241 s on 8 vCPUs (AMD EPYC).", "single points in HSE06, DD-PBE0, HISS, with the search for lower states, in our DFT code (155 atoms): 58 s on one H100.", "HSE06 relaxation and single point, in our DFT code (155 atoms): 25 s on one H100.", "single points in r²SCAN, HSE06, DD-PBE0, HISS, with the search for lower states, in our DFT code (155 atoms): 127 s on one H100.", "single points in HSE06, with the search for lower states, in our DFT code (155 atoms): 38 s on one H100."]}